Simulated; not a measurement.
{"material": "amorphous Sr₀.₈Nb₀.₂O₁.₃ on 4H-SiC", "family": "amorphous insulators on GaN and silicon carbide", "design": {"channel": "4H-SiC", "host": "Sr", "guest": "Nb", "share": 0.2, "nitrogen": 0}, "what": "one periodic stack of amorphous Sr₀.₈Nb₀.₂O₁.₃ and 4H-SiC(0001), with two interfaces", "formula": "Nb8Sr32C120H24O64Si120", "method": "Quenched from the melt with the learned potential PET-MAD, and partly relaxed in r²SCAN with the channel's inner planes held. The barriers use this stack's line-up, HSE06 edges for the channel, and dielectric-dependent PBE0 edges for the vibrating glass. The channel is two mirrored halves, whose backs are capped with hydrogen and face each other across a gap.", "check_against_measurements": {"summary": "Barriers for holes were compared with 18 photoemission values from three groups, mostly of simple oxides on GaN. A change of insulator within one group's values was 0.63 eV off, against 1.03 eV for predicting no change, but among the metal oxides alone it was hardly better than predicting no change. Barriers for electrons failed the same check (1.6 eV off, no better than no change), and oxynitrides, the interface's own dipole and the other properties are unchecked.", "properties": {"barrier for holes": {"bar": "missed, with an error in a change of 0.63 eV, where 0.5 was allowed and predicting no change gives 1.03", "least_change_taken_as_resolved": "0.65 eV"}}, "failed": {"barrier for electrons": "an error in a change of 1.63 eV, against a bar of 0.50 and 1.60 for predicting no change"}}, "known_limit": "Against 12 measured cases on GaN and SiC, ten of this method's conduction edges were within about 0.8 eV, as often high as low. MgO's was about 3 eV too low, and that of an oxide of Al and Ti 1.5 eV too high. So a change in the barrier for electrons between insulators was no better than predicting none.", "caveats": ["By our own rule, a cell is partly crystallised if its cations' strongest Bragg peak is over half a perfect crystal's. Glassy ones have 0.15 to 0.4 of it, and some lie between.", "The hybrid's gaps of these glasses can miss those of real films by about 2 eV either way. Silica's is 9.9 eV against a measured 8.9 (Afanas'ev and Stesmans, 2000), and MgO's barriers on GaN are 2.3 eV for holes and 0.1 for electrons, against a measured 1.2 and 2.8 (Supardan and colleagues, 2019)."], "quench_ps": 13.8, "partly_crystallised": false, "strongest_bragg_peak_of_the_cations": 0.323, "barriers_ev": {"electrons": 0.461, "holes": 1.433}, "r2scan_gap_at_one_k_point_ev": 1.432, "largest_force_left_ev_angstrom": 0.073, "structure_from_learned_potential": {"lattice_angstrom": [[9.228, 5.328, 0.0], [-9.228, 5.328, 0.0], [0.0, 0.0, 48.785]], "sites_fractional": [["Si", 0.9981, 0.5057, 0.564], ["Si", 0.1724, 0.8363, 0.5632], ["Si", 0.0026, 0.0048, 0.5537], ["Si", 0.1615, 0.3314, 0.5643], ["Si", 0.3339, 0.6679, 0.5636], ["Si", 0.3365, 0.1671, 0.5609], ["Si", 0.5004, 0.501, 0.5636], ["Si", 0.6756, 0.8356, 0.5641], ["Si", 0.4984, 0.0016, 0.5651], ["Si", 0.6624, 0.3325, 0.5627], ["Si", 0.8315, 0.6659, 0.5524], ["Si", 0.8322, 0.1728, 0.5636], ["C", 0.1668, 0.6688, 0.5496], ["C", 0.3345, 0.9995, 0.5486], ["C", 0.1695, 0.1697, 0.5481], ["C", 0.332, 0.4986, 0.5504], ["C", 0.5059, 0.8362, 0.5512], ["C", 0.4999, 0.3364, 0.5486], ["C", 0.6655, 0.668, 0.5484], ["C", 0.835, 0.0043, 0.549], ["C", 0.6644, 0.1667, 0.5497], ["C", 0.8316, 0.4993, 0.5481], ["C", 0.0018, 0.8348, 0.5493], ["C", 0.9991, 0.3377, 0.5502], ["Si", 0.1675, 0.6669, 0.511], ["Si", 0.3348, 0.9995, 0.5104], ["Si", 0.1678, 0.1685, 0.5093], ["Si", 0.3324, 0.4994, 0.5113], ["Si", 0.501, 0.8343, 0.5116], ["Si", 0.4999, 0.3337, 0.5104], ["Si", 0.6644, 0.6662, 0.5094], ["Si", 0.8325, 0.0013, 0.5097], ["Si", 0.6655, 0.1662, 0.511], ["Si", 0.8328, 0.4983, 0.5093], ["Si", 0.0015, 0.8337, 0.5088], ["Si", 0.0003, 0.335, 0.5112], ["C", 0.1667, 0.5, 0.4973], ["C", 0.3333, 0.8333, 0.4973], ["C", 0.1667, 1.0, 0.4973], ["C", 0.3333, 0.3333, 0.4973], ["C", 0.5, 0.6667, 0.4973], ["C", 0.5, 0.1667, 0.4973], ["C", 0.6667, 0.5, 0.4973], ["C", 0.8333, 0.8333, 0.4973], ["C", 0.6667, 1.0, 0.4973], ["C", 0.8333, 0.3333, 0.4973], ["C", 0.0, 0.6667, 0.4973], ["C", 0.0, 0.1667, 0.4973], ["Si", 0.1667, 0.5, 0.4585], ["Si", 0.3333, 0.8333, 0.4585], ["Si", 0.1667, 1.0, 0.4585], ["Si", 0.3333, 0.3333, 0.4585], ["Si", 0.5, 0.6667, 0.4585], ["Si", 0.5, 0.1667, 0.4585], ["Si", 0.6667, 0.5, 0.4585], ["Si", 0.8333, 0.8333, 0.4585], ["Si", 0.6667, 1.0, 0.4585], ["Si", 0.8333, 0.3333, 0.4585], ["Si", 0.0, 0.6667, 0.4585], ["Si", 0.0, 0.1667, 0.4585], ["C", 0.1667, 0.6667, 0.4456], ["C", 0.3333, 0.0, 0.4456], ["C", 0.1667, 0.1667, 0.4456], ["C", 0.3333, 0.5, 0.4456], ["C", 0.5, 0.8333, 0.4456], ["C", 0.5, 0.3333, 0.4456], ["C", 0.6667, 0.6667, 0.4456], ["C", 0.8333, 0.0, 0.4456], ["C", 0.6667, 0.1667, 0.4456], ["C", 0.8333, 0.5, 0.4456], ["C", 0.0, 0.8333, 0.4456], ["C", 0.0, 0.3333, 0.4456], ["Si", 0.1667, 0.6667, 0.4069], ["Si", 0.3333, 0.0, 0.4069], ["Si", 0.1667, 0.1667, 0.4069], ["Si", 0.3333, 0.5, 0.4069], ["Si", 0.5, 0.8333, 0.4069], ["Si", 0.5, 0.3333, 0.4069], ["Si", 0.6667, 0.6667, 0.4069], ["Si", 0.8333, 0.0, 0.4069], ["Si", 0.6667, 0.1667, 0.4069], ["Si", 0.8333, 0.5, 0.4069], ["Si", 0.0, 0.8333, 0.4069], ["Si", 0.0, 0.3333, 0.4069], ["C", 1.0, 0.5, 0.3941], ["C", 0.1667, 0.8333, 0.3941], ["C", 0.0, 0.0, 0.3941], ["C", 0.1667, 0.3333, 0.3941], ["C", 0.3333, 0.6667, 0.3941], ["C", 0.3333, 0.1667, 0.3941], ["C", 0.5, 0.5, 0.3941], ["C", 0.6667, 0.8333, 0.3941], ["C", 0.5, 1.0, 0.3941], ["C", 0.6667, 0.3333, 0.3941], ["C", 0.8333, 0.6667, 0.3941], ["C", 0.8333, 0.1667, 0.3941], ["Si", 1.0, 0.5, 0.3553], ["Si", 0.1667, 0.8333, 0.3553], ["Si", 0.0, 0.0, 0.3553], ["Si", 0.1667, 0.3333, 0.3553], ["Si", 0.3333, 0.6667, 0.3553], ["Si", 0.3333, 0.1667, 0.3553], ["Si", 0.5, 0.5, 0.3553], ["Si", 0.6667, 0.8333, 0.3553], ["Si", 0.5, 1.0, 0.3553], ["Si", 0.6667, 0.3333, 0.3553], ["Si", 0.8333, 0.6667, 0.3553], ["Si", 0.8333, 0.1667, 0.3553], ["C", 0.1667, 0.6667, 0.3424], ["C", 0.3333, 0.0, 0.3424], ["C", 0.1667, 0.1667, 0.3424], ["C", 0.3333, 0.5, 0.3424], ["C", 0.5, 0.8333, 0.3424], ["C", 0.5, 0.3333, 0.3424], ["C", 0.6667, 0.6667, 0.3424], ["C", 0.8333, 0.0, 0.3424], ["C", 0.6667, 0.1667, 0.3424], ["C", 0.8333, 0.5, 0.3424], ["C", 0.0, 0.8333, 0.3424], ["C", 0.0, 0.3333, 0.3424], ["H", 0.1667, 0.6667, 0.3204], ["H", 0.3333, 0.0, 0.3204], ["H", 0.1667, 0.1667, 0.3204], ["H", 0.3333, 0.5, 0.3204], ["H", 0.5, 0.8333, 0.3204], ["H", 0.5, 0.3333, 0.3204], ["H", 0.6667, 0.6667, 0.3204], ["H", 0.8333, 0.0, 0.3204], ["H", 0.6667, 0.1667, 0.3204], ["H", 0.8333, 0.5, 0.3204], ["H", 0.0, 0.8333, 0.3204], ["H", 0.0, 0.3333, 0.3204], ["Si", 0.007, 0.5047, 0.0001], ["Si", 0.1692, 0.8321, 0.9995], ["Si", 0.0001, 0.0035, 0.9983], ["Si", 0.1666, 0.3363, 0.0102], ["Si", 0.338, 0.6749, 0.0006], ["Si", 0.333, 0.168, 0.9976], ["Si", 0.4955, 0.4962, 0.9975], ["Si", 0.6654, 0.835, 0.9995], ["Si", 0.5015, 0.0031, 0.0007], ["Si", 0.6688, 0.336, 0.9981], ["Si", 0.839, 0.673, 0.9976], ["Si", 0.8342, 0.1682, 0.9985], ["C", 0.1701, 0.6684, 0.0137], ["C", 0.333, 0.0024, 0.0123], ["C", 0.1675, 0.1684, 0.0129], ["C", 0.335, 0.5051, 0.013], ["C", 0.5022, 0.8365, 0.0138], ["C", 0.4994, 0.3334, 0.0118], ["C", 0.6655, 0.6659, 0.011], ["C", 0.8336, 0.0011, 0.0121], ["C", 0.6694, 0.1699, 0.0125], ["C", 0.8378, 0.5039, 0.0114], ["C", 0.0039, 0.8385, 0.012], ["C", 0.9984, 0.3349, 0.0137], ["Si", 0.1671, 0.6675, 0.0519], ["Si", 0.3334, 0.0009, 0.0511], ["Si", 0.1669, 0.1654, 0.0522], ["Si", 0.3351, 0.502, 0.0524], ["Si", 0.5006, 0.8342, 0.0519], ["Si", 0.5005, 0.3332, 0.0506], ["Si", 0.6669, 0.6661, 0.0505], ["Si", 0.8327, 0.9994, 0.051], ["Si", 0.667, 0.1672, 0.0511], ["Si", 0.8339, 0.5011, 0.0507], ["Si", 0.0002, 0.8339, 0.0509], ["Si", 0.9982, 0.3334, 0.0527], ["C", 0.1667, 0.5, 0.0644], ["C", 0.3333, 0.8333, 0.0644], ["C", 0.1667, 1.0, 0.0644], ["C", 0.3333, 0.3333, 0.0644], ["C", 0.5, 0.6667, 0.0644], ["C", 0.5, 0.1667, 0.0644], ["C", 0.6667, 0.5, 0.0644], ["C", 0.8333, 0.8333, 0.0644], ["C", 0.6667, 1.0, 0.0644], ["C", 0.8333, 0.3333, 0.0644], ["C", 0.0, 0.6667, 0.0644], ["C", 0.0, 0.1667, 0.0644], ["Si", 0.1667, 0.5, 0.1032], ["Si", 0.3333, 0.8333, 0.1032], ["Si", 0.1667, 1.0, 0.1032], ["Si", 0.3333, 0.3333, 0.1032], ["Si", 0.5, 0.6667, 0.1032], ["Si", 0.5, 0.1667, 0.1032], ["Si", 0.6667, 0.5, 0.1032], ["Si", 0.8333, 0.8333, 0.1032], ["Si", 0.6667, 1.0, 0.1032], ["Si", 0.8333, 0.3333, 0.1032], ["Si", 0.0, 0.6667, 0.1032], ["Si", 0.0, 0.1667, 0.1032], ["C", 0.1667, 0.6667, 0.1162], ["C", 0.3333, 0.0, 0.1162], ["C", 0.1667, 0.1667, 0.1162], ["C", 0.3333, 0.5, 0.1162], ["C", 0.5, 0.8333, 0.1162], ["C", 0.5, 0.3333, 0.1162], ["C", 0.6667, 0.6667, 0.1162], ["C", 0.8333, 0.0, 0.1162], ["C", 0.6667, 0.1667, 0.1162], ["C", 0.8333, 0.5, 0.1162], ["C", 0.0, 0.8333, 0.1162], ["C", 0.0, 0.3333, 0.1162], ["Si", 0.1667, 0.6667, 0.1548], ["Si", 0.3333, 0.0, 0.1548], ["Si", 0.1667, 0.1667, 0.1548], ["Si", 0.3333, 0.5, 0.1548], ["Si", 0.5, 0.8333, 0.1548], ["Si", 0.5, 0.3333, 0.1548], ["Si", 0.6667, 0.6667, 0.1548], ["Si", 0.8333, 0.0, 0.1548], ["Si", 0.6667, 0.1667, 0.1548], ["Si", 0.8333, 0.5, 0.1548], ["Si", 0.0, 0.8333, 0.1548], ["Si", 0.0, 0.3333, 0.1548], ["C", 1.0, 0.5, 0.1676], ["C", 0.1667, 0.8333, 0.1676], ["C", 0.0, 0.0, 0.1676], ["C", 0.1667, 0.3333, 0.1676], ["C", 0.3333, 0.6667, 0.1676], ["C", 0.3333, 0.1667, 0.1676], ["C", 0.5, 0.5, 0.1676], ["C", 0.6667, 0.8333, 0.1676], ["C", 0.5, 1.0, 0.1676], ["C", 0.6667, 0.3333, 0.1676], ["C", 0.8333, 0.6667, 0.1676], ["C", 0.8333, 0.1667, 0.1676], ["Si", 1.0, 0.5, 0.2064], ["Si", 0.1667, 0.8333, 0.2064], ["Si", 0.0, 0.0, 0.2064], ["Si", 0.1667, 0.3333, 0.2064], ["Si", 0.3333, 0.6667, 0.2064], ["Si", 0.3333, 0.1667, 0.2064], ["Si", 0.5, 0.5, 0.2064], ["Si", 0.6667, 0.8333, 0.2064], ["Si", 0.5, 1.0, 0.2064], ["Si", 0.6667, 0.3333, 0.2064], ["Si", 0.8333, 0.6667, 0.2064], ["Si", 0.8333, 0.1667, 0.2064], ["C", 0.1667, 0.6667, 0.2194], ["C", 0.3333, 0.0, 0.2194], ["C", 0.1667, 0.1667, 0.2194], ["C", 0.3333, 0.5, 0.2194], ["C", 0.5, 0.8333, 0.2194], ["C", 0.5, 0.3333, 0.2194], ["C", 0.6667, 0.6667, 0.2194], ["C", 0.8333, 0.0, 0.2194], ["C", 0.6667, 0.1667, 0.2194], ["C", 0.8333, 0.5, 0.2194], ["C", 0.0, 0.8333, 0.2194], ["C", 0.0, 0.3333, 0.2194], ["H", 0.1667, 0.6667, 0.2413], ["H", 0.3333, 0.0, 0.2413], ["H", 0.1667, 0.1667, 0.2413], ["H", 0.3333, 0.5, 0.2413], ["H", 0.5, 0.8333, 0.2413], ["H", 0.5, 0.3333, 0.2413], ["H", 0.6667, 0.6667, 0.2413], ["H", 0.8333, 0.0, 0.2413], ["H", 0.6667, 0.1667, 0.2413], ["H", 0.8333, 0.5, 0.2413], ["H", 0.0, 0.8333, 0.2413], ["H", 0.0, 0.3333, 0.2413], ["O", 0.725, 0.5069, 0.7135], ["Sr", 0.7691, 0.5747, 0.6168], ["O", 0.7844, 0.9782, 0.8597], ["O", 0.0382, 0.5038, 0.9667], ["Sr", 0.9327, 0.0406, 0.62], ["O", 0.8214, 0.0674, 0.7392], ["O", 0.8481, 0.8093, 0.9029], ["O", 0.9768, 0.2918, 0.8103], ["O", 0.9846, 0.748, 0.7119], ["O", 0.3342, 0.8267, 0.9219], ["O", 0.668, 0.3449, 0.5951], ["O", 0.8968, 0.7308, 0.6577], ["O", 0.1449, 0.2981, 0.5966], ["Sr", 0.8492, 0.3538, 0.9309], ["Sr", 0.1544, 0.6308, 0.6306], ["Sr", 0.1046, 0.7079, 0.8655], ["O", 0.273, 0.8723, 0.6499], ["O", 0.2201, 0.5249, 0.9208], ["Sr", 0.5338, 0.2639, 0.6946], ["O", 0.4492, 0.171, 0.6454], ["O", 0.2832, 0.8636, 0.7622], ["Nb", 0.9382, 0.452, 0.8115], ["O", 0.5235, 0.5191, 0.5964], ["O", 0.826, 0.16, 0.5962], ["Nb", 0.7954, 0.8095, 0.8669], ["O", 0.7876, 0.7367, 0.7771], ["Sr", 0.1811, 0.3063, 0.9466], ["O", 0.4985, 0.9953, 0.9675], ["O", 0.4461, 0.414, 0.785], ["O", 0.8573, 0.1873, 0.966], ["O", 0.0341, 0.6422, 0.916], ["Sr", 0.5432, 0.9493, 0.7446], ["O", 0.724, 0.9882, 0.65], ["Sr", 0.8423, 0.0148, 0.9312], ["Nb", 0.307, 0.0169, 0.6245], ["O", 0.1993, 0.9864, 0.8882], ["O", 0.0113, 0.5343, 0.6804], ["Sr", 0.3412, 0.3442, 0.6267], ["Sr", 0.9894, 0.2426, 0.8635], ["Nb", 0.8663, 0.5851, 0.683], ["O", 0.312, 0.1628, 0.9646], ["O", 0.6214, 0.637, 0.8581], ["O", 0.6594, 0.389, 0.9084], ["Sr", 0.5122, 0.7547, 0.6304], ["Sr", 0.1257, 0.9526, 0.6816], ["O", 0.4625, 0.4818, 0.9651], ["Sr", 0.5812, 0.6538, 0.804], ["Sr", 0.3836, 0.5829, 0.8815], ["O", 0.8521, 0.6894, 0.9648], ["Sr", 0.3364, 0.1132, 0.7586], ["O", 0.1097, 0.4128, 0.7282], ["O", 0.584, 0.1992, 0.7458], ["O", 0.935, 0.44, 0.8541], ["O", 0.9758, 0.521, 0.596], ["Sr", 0.0894, 0.1809, 0.7329], ["O", 0.5735, 0.867, 0.7898], ["O", 0.35, 0.6898, 0.9668], ["Nb", 0.7659, 0.0265, 0.6872], ["O", 0.7175, 0.1708, 0.6905], ["Sr", 0.6613, 0.5837, 0.9337], ["O", 0.0107, 0.024, 0.9654], ["O", 0.1598, 0.0559, 0.6358], ["Sr", 0.4881, 0.1716, 0.9331], ["Sr", 0.8347, 0.0279, 0.7878], ["O", 0.6366, 0.8516, 0.7038], ["O", 0.6242, 0.0359, 0.9203], ["O", 0.7137, 0.8332, 0.5962], ["Sr", 0.843, 0.3044, 0.7334], ["O", 0.0889, 0.6481, 0.8154], ["Nb", 0.1745, 0.6486, 0.939], ["O", 0.5536, 0.7564, 0.9131], ["O", 0.3155, 0.5334, 0.6511], ["O", 0.9698, 0.0964, 0.6857], ["O", 0.651, 0.8425, 0.9657], ["O", 0.4832, 0.1633, 0.8637], ["Sr", 0.3481, 0.8287, 0.8082], ["O", 0.2831, 0.1504, 0.7127], ["Sr", 0.1171, 0.6464, 0.7373], ["Sr", 0.0274, 0.8317, 0.7955], ["O", 0.9289, 0.7989, 0.845], ["O", 0.2443, 0.9831, 0.8278], ["O", 0.4818, 0.0057, 0.5985], ["O", 0.7486, 0.4171, 0.8137], ["O", 0.3311, 0.6701, 0.5962], ["Sr", 0.7812, 0.7645, 0.7295], ["O", 0.0909, 0.0795, 0.7785], ["O", 0.3334, 0.1638, 0.5934], ["O", 0.1686, 0.8484, 0.5961], ["O", 0.6697, 0.3363, 0.9652], ["Sr", 0.0626, 0.8807, 0.9335], ["O", 0.1705, 0.8057, 0.9666], ["O", 0.2384, 0.2499, 0.8529], ["O", 0.7282, 0.438, 0.6585], ["Nb", 0.51, 0.8587, 0.9398], ["Sr", 0.2151, 0.2969, 0.8033], ["Sr", 0.6849, 0.2025, 0.6308], ["O", 0.9312, 0.4838, 0.7718], ["Sr", 0.5477, 0.9687, 0.8733], ["O", 0.0043, 0.2305, 0.9105], ["Sr", 0.6874, 0.4175, 0.8613], ["Sr", 0.673, 0.4409, 0.7679], ["O", 0.3553, 0.7517, 0.8565], ["Sr", 0.1325, 0.394, 0.6815], ["Nb", 0.2877, 0.1011, 0.8582]]}, "structure_after_r2scan": {"lattice_angstrom": [[9.228, 5.328, 0.0], [-9.228, 5.328, 0.0], [0.0, 0.0, 48.785]], "sites_fractional": [["Si", 0.9975, 0.5026, 0.5639], ["Si", 0.1701, 0.8333, 0.5626], ["Si", 0.0011, 0.0029, 0.5531], ["Si", 0.1607, 0.3297, 0.5643], ["Si", 0.3336, 0.6657, 0.5639], ["Si", 0.3339, 0.1633, 0.561], ["Si", 0.4992, 0.4983, 0.564], ["Si", 0.6744, 0.8334, 0.5638], ["Si", 0.4954, 0.9983, 0.5648], ["Si", 0.6599, 0.3282, 0.5627], ["Si", 0.8295, 0.6641, 0.5526], ["Si", 0.8312, 0.1702, 0.5636], ["C", 0.1662, 0.6663, 0.5497], ["C", 0.3324, 0.9972, 0.5484], ["C", 0.168, 0.1677, 0.5482], ["C", 0.3314, 0.497, 0.5506], ["C", 0.5042, 0.8339, 0.5512], ["C", 0.4979, 0.3333, 0.549], ["C", 0.6636, 0.6653, 0.5484], ["C", 0.8337, 0.0024, 0.5489], ["C", 0.6631, 0.1639, 0.5497], ["C", 0.8302, 0.4977, 0.5486], ["C", 0.0002, 0.8327, 0.5487], ["C", 0.998, 0.3354, 0.5501], ["Si", 0.1678, 0.6664, 0.5111], ["Si", 0.3346, 0.9991, 0.5104], ["Si", 0.1676, 0.1683, 0.5094], ["Si", 0.3323, 0.499, 0.5115], ["Si", 0.5008, 0.8339, 0.5117], ["Si", 0.4994, 0.333, 0.5107], ["Si", 0.664, 0.6654, 0.5094], ["Si", 0.8324, 0.0012, 0.5096], ["Si", 0.6652, 0.1657, 0.5111], ["Si", 0.8323, 0.4981, 0.5095], ["Si", 0.0012, 0.8333, 0.5085], ["Si", 0.0003, 0.3348, 0.5113], ["C", 0.1667, 0.5, 0.4973], ["C", 0.3333, 0.8333, 0.4973], ["C", 0.1667, 1.0, 0.4973], ["C", 0.3333, 0.3333, 0.4973], ["C", 0.5, 0.6667, 0.4973], ["C", 0.5, 0.1667, 0.4973], ["C", 0.6667, 0.5, 0.4973], ["C", 0.8333, 0.8333, 0.4973], ["C", 0.6667, 1.0, 0.4973], ["C", 0.8333, 0.3333, 0.4973], ["C", 0.0, 0.6667, 0.4973], ["C", 0.0, 0.1667, 0.4973], ["Si", 0.1667, 0.5, 0.4585], ["Si", 0.3333, 0.8333, 0.4585], ["Si", 0.1667, 1.0, 0.4585], ["Si", 0.3333, 0.3333, 0.4585], ["Si", 0.5, 0.6667, 0.4585], ["Si", 0.5, 0.1667, 0.4585], ["Si", 0.6667, 0.5, 0.4585], ["Si", 0.8333, 0.8333, 0.4585], ["Si", 0.6667, 1.0, 0.4585], ["Si", 0.8333, 0.3333, 0.4585], ["Si", 0.0, 0.6667, 0.4585], ["Si", 0.0, 0.1667, 0.4585], ["C", 0.1667, 0.6667, 0.4456], ["C", 0.3333, 0.0, 0.4456], ["C", 0.1667, 0.1667, 0.4456], ["C", 0.3333, 0.5, 0.4456], ["C", 0.5, 0.8333, 0.4456], ["C", 0.5, 0.3333, 0.4456], ["C", 0.6667, 0.6667, 0.4456], ["C", 0.8333, 0.0, 0.4456], ["C", 0.6667, 0.1667, 0.4456], ["C", 0.8333, 0.5, 0.4456], ["C", 0.0, 0.8333, 0.4456], ["C", 0.0, 0.3333, 0.4456], ["Si", 0.1667, 0.6667, 0.4069], ["Si", 0.3333, 0.0, 0.4069], ["Si", 0.1667, 0.1667, 0.4069], ["Si", 0.3333, 0.5, 0.4069], ["Si", 0.5, 0.8333, 0.4069], ["Si", 0.5, 0.3333, 0.4069], ["Si", 0.6667, 0.6667, 0.4069], ["Si", 0.8333, 0.0, 0.4069], ["Si", 0.6667, 0.1667, 0.4069], ["Si", 0.8333, 0.5, 0.4069], ["Si", 0.0, 0.8333, 0.4069], ["Si", 0.0, 0.3333, 0.4069], ["C", 1.0, 0.5, 0.3941], ["C", 0.1667, 0.8333, 0.3941], ["C", 0.0, 0.0, 0.3941], ["C", 0.1667, 0.3333, 0.3941], ["C", 0.3333, 0.6667, 0.3941], ["C", 0.3333, 0.1667, 0.3941], ["C", 0.5, 0.5, 0.3941], ["C", 0.6667, 0.8333, 0.3941], ["C", 0.5, 1.0, 0.3941], ["C", 0.6667, 0.3333, 0.3941], ["C", 0.8333, 0.6667, 0.3941], ["C", 0.8333, 0.1667, 0.3941], ["Si", 1.0, 0.5, 0.3553], ["Si", 0.1667, 0.8333, 0.3553], ["Si", 0.0, 0.0, 0.3553], ["Si", 0.1667, 0.3333, 0.3553], ["Si", 0.3333, 0.6667, 0.3553], ["Si", 0.3333, 0.1667, 0.3553], ["Si", 0.5, 0.5, 0.3553], ["Si", 0.6667, 0.8333, 0.3553], ["Si", 0.5, 1.0, 0.3553], ["Si", 0.6667, 0.3333, 0.3553], ["Si", 0.8333, 0.6667, 0.3553], ["Si", 0.8333, 0.1667, 0.3553], ["C", 0.1667, 0.6667, 0.3424], ["C", 0.3333, 0.0, 0.3424], ["C", 0.1667, 0.1667, 0.3424], ["C", 0.3333, 0.5, 0.3424], ["C", 0.5, 0.8333, 0.3424], ["C", 0.5, 0.3333, 0.3424], ["C", 0.6667, 0.6667, 0.3424], ["C", 0.8333, 0.0, 0.3424], ["C", 0.6667, 0.1667, 0.3424], ["C", 0.8333, 0.5, 0.3424], ["C", 0.0, 0.8333, 0.3424], ["C", 0.0, 0.3333, 0.3424], ["H", 0.1667, 0.6667, 0.3204], ["H", 0.3333, 0.0, 0.3204], ["H", 0.1667, 0.1667, 0.3204], ["H", 0.3333, 0.5, 0.3204], ["H", 0.5, 0.8333, 0.3204], ["H", 0.5, 0.3333, 0.3204], ["H", 0.6667, 0.6667, 0.3204], ["H", 0.8333, 0.0, 0.3204], ["H", 0.6667, 0.1667, 0.3204], ["H", 0.8333, 0.5, 0.3204], ["H", 0.0, 0.8333, 0.3204], ["H", 0.0, 0.3333, 0.3204], ["Si", 0.0046, 0.5025, 0.0007], ["Si", 0.1677, 0.8297, 0.9994], ["Si", 0.9988, 1.0, 0.9984], ["Si", 0.1663, 0.335, 0.0101], ["Si", 0.336, 0.6719, 0.001], ["Si", 0.3335, 0.166, 0.9979], ["Si", 0.4944, 0.4939, 0.9979], ["Si", 0.6642, 0.8321, 0.9997], ["Si", 0.5006, 0.0001, 0.0005], ["Si", 0.6676, 0.3338, 0.9982], ["Si", 0.837, 0.6701, 0.9977], ["Si", 0.8344, 0.1663, 0.9984], ["C", 0.1686, 0.6666, 0.0138], ["C", 0.3325, 0.9998, 0.0121], ["C", 0.1667, 0.1669, 0.0126], ["C", 0.3342, 0.503, 0.0133], ["C", 0.5013, 0.8343, 0.0138], ["C", 0.4993, 0.3317, 0.012], ["C", 0.6647, 0.664, 0.0111], ["C", 0.8327, 0.999, 0.012], ["C", 0.6687, 0.1676, 0.0122], ["C", 0.8358, 0.5016, 0.0117], ["C", 0.0027, 0.8358, 0.012], ["C", 0.9979, 0.333, 0.0137], ["Si", 0.1669, 0.6673, 0.0519], ["Si", 0.3335, 0.0003, 0.051], ["Si", 0.1667, 0.1654, 0.0522], ["Si", 0.3347, 0.5017, 0.0526], ["Si", 0.5003, 0.8339, 0.0518], ["Si", 0.5005, 0.3328, 0.0507], ["Si", 0.6667, 0.6657, 0.0505], ["Si", 0.8323, 0.9989, 0.0509], ["Si", 0.6668, 0.1665, 0.0509], ["Si", 0.8335, 0.5008, 0.0507], ["Si", 1.0, 0.8334, 0.0508], ["Si", 0.9981, 0.3329, 0.0527], ["C", 0.1667, 0.5, 0.0644], ["C", 0.3333, 0.8333, 0.0644], ["C", 0.1667, 1.0, 0.0644], ["C", 0.3333, 0.3333, 0.0644], ["C", 0.5, 0.6667, 0.0644], ["C", 0.5, 0.1667, 0.0644], ["C", 0.6667, 0.5, 0.0644], ["C", 0.8333, 0.8333, 0.0644], ["C", 0.6667, 1.0, 0.0644], ["C", 0.8333, 0.3333, 0.0644], ["C", 0.0, 0.6667, 0.0644], ["C", 0.0, 0.1667, 0.0644], ["Si", 0.1667, 0.5, 0.1032], ["Si", 0.3333, 0.8333, 0.1032], ["Si", 0.1667, 1.0, 0.1032], ["Si", 0.3333, 0.3333, 0.1032], ["Si", 0.5, 0.6667, 0.1032], ["Si", 0.5, 0.1667, 0.1032], ["Si", 0.6667, 0.5, 0.1032], ["Si", 0.8333, 0.8333, 0.1032], ["Si", 0.6667, 1.0, 0.1032], ["Si", 0.8333, 0.3333, 0.1032], ["Si", 0.0, 0.6667, 0.1032], ["Si", 0.0, 0.1667, 0.1032], ["C", 0.1667, 0.6667, 0.1162], ["C", 0.3333, 0.0, 0.1162], ["C", 0.1667, 0.1667, 0.1162], ["C", 0.3333, 0.5, 0.1162], ["C", 0.5, 0.8333, 0.1162], ["C", 0.5, 0.3333, 0.1162], ["C", 0.6667, 0.6667, 0.1162], ["C", 0.8333, 0.0, 0.1162], ["C", 0.6667, 0.1667, 0.1162], ["C", 0.8333, 0.5, 0.1162], ["C", 0.0, 0.8333, 0.1162], ["C", 0.0, 0.3333, 0.1162], ["Si", 0.1667, 0.6667, 0.1548], ["Si", 0.3333, 0.0, 0.1548], ["Si", 0.1667, 0.1667, 0.1548], ["Si", 0.3333, 0.5, 0.1548], ["Si", 0.5, 0.8333, 0.1548], ["Si", 0.5, 0.3333, 0.1548], ["Si", 0.6667, 0.6667, 0.1548], ["Si", 0.8333, 0.0, 0.1548], ["Si", 0.6667, 0.1667, 0.1548], ["Si", 0.8333, 0.5, 0.1548], ["Si", 0.0, 0.8333, 0.1548], ["Si", 0.0, 0.3333, 0.1548], ["C", 1.0, 0.5, 0.1676], ["C", 0.1667, 0.8333, 0.1676], ["C", 0.0, 0.0, 0.1676], ["C", 0.1667, 0.3333, 0.1676], ["C", 0.3333, 0.6667, 0.1676], ["C", 0.3333, 0.1667, 0.1676], ["C", 0.5, 0.5, 0.1676], ["C", 0.6667, 0.8333, 0.1676], ["C", 0.5, 1.0, 0.1676], ["C", 0.6667, 0.3333, 0.1676], ["C", 0.8333, 0.6667, 0.1676], ["C", 0.8333, 0.1667, 0.1676], ["Si", 1.0, 0.5, 0.2064], ["Si", 0.1667, 0.8333, 0.2064], ["Si", 0.0, 0.0, 0.2064], ["Si", 0.1667, 0.3333, 0.2064], ["Si", 0.3333, 0.6667, 0.2064], ["Si", 0.3333, 0.1667, 0.2064], ["Si", 0.5, 0.5, 0.2064], ["Si", 0.6667, 0.8333, 0.2064], ["Si", 0.5, 1.0, 0.2064], ["Si", 0.6667, 0.3333, 0.2064], ["Si", 0.8333, 0.6667, 0.2064], ["Si", 0.8333, 0.1667, 0.2064], ["C", 0.1667, 0.6667, 0.2194], ["C", 0.3333, 0.0, 0.2194], ["C", 0.1667, 0.1667, 0.2194], ["C", 0.3333, 0.5, 0.2194], ["C", 0.5, 0.8333, 0.2194], ["C", 0.5, 0.3333, 0.2194], ["C", 0.6667, 0.6667, 0.2194], ["C", 0.8333, 0.0, 0.2194], ["C", 0.6667, 0.1667, 0.2194], ["C", 0.8333, 0.5, 0.2194], ["C", 0.0, 0.8333, 0.2194], ["C", 0.0, 0.3333, 0.2194], ["H", 0.1667, 0.6667, 0.2413], ["H", 0.3333, 0.0, 0.2413], ["H", 0.1667, 0.1667, 0.2413], ["H", 0.3333, 0.5, 0.2413], ["H", 0.5, 0.8333, 0.2413], ["H", 0.5, 0.3333, 0.2413], ["H", 0.6667, 0.6667, 0.2413], ["H", 0.8333, 0.0, 0.2413], ["H", 0.6667, 0.1667, 0.2413], ["H", 0.8333, 0.5, 0.2413], ["H", 0.0, 0.8333, 0.2413], ["H", 0.0, 0.3333, 0.2413], ["O", 0.7009, 0.4724, 0.7132], ["Sr", 0.7761, 0.5585, 0.6173], ["O", 0.7567, 0.9381, 0.8586], ["O", 0.0312, 0.5001, 0.9674], ["Sr", 0.9239, 0.0334, 0.6209], ["O", 0.7993, 0.0147, 0.7384], ["O", 0.8316, 0.7871, 0.9032], ["O", 0.9456, 0.2474, 0.8087], ["O", 0.9616, 0.7184, 0.7134], ["O", 0.3283, 0.8159, 0.9219], ["O", 0.6627, 0.3345, 0.5952], ["O", 0.8813, 0.7011, 0.6595], ["O", 0.1458, 0.298, 0.5966], ["Sr", 0.845, 0.3489, 0.9313], ["Sr", 0.155, 0.6097, 0.6306], ["Sr", 0.0807, 0.6685, 0.865], ["O", 0.2586, 0.8532, 0.6491], ["O", 0.2078, 0.509, 0.9231], ["Sr", 0.518, 0.2244, 0.6955], ["O", 0.4371, 0.1521, 0.6455], ["O", 0.264, 0.8181, 0.7618], ["Nb", 0.9099, 0.4082, 0.8114], ["O", 0.5223, 0.5155, 0.597], ["O", 0.8247, 0.1553, 0.5961], ["Nb", 0.7718, 0.774, 0.8674], ["O", 0.767, 0.7031, 0.7778], ["Sr", 0.1757, 0.2879, 0.9476], ["O", 0.4975, 0.9885, 0.9673], ["O", 0.4273, 0.38, 0.7853], ["O", 0.8596, 0.1842, 0.9657], ["O", 0.0242, 0.6263, 0.9166], ["Sr", 0.5192, 0.9027, 0.7438], ["O", 0.7094, 0.9661, 0.6496], ["Sr", 0.8389, 0.0046, 0.9314], ["Nb", 0.2946, 0.9999, 0.6241], ["O", 0.1642, 0.9394, 0.8851], ["O", 0.0022, 0.5101, 0.6857], ["Sr", 0.337, 0.3292, 0.6267], ["Sr", 0.9686, 0.1997, 0.8623], ["Nb", 0.8509, 0.5541, 0.6848], ["O", 0.314, 0.16, 0.9649], ["O", 0.5984, 0.5988, 0.8601], ["O", 0.6517, 0.3704, 0.9083], ["Sr", 0.5149, 0.7238, 0.6301], ["Sr", 0.1069, 0.9187, 0.6811], ["O", 0.4604, 0.4785, 0.9656], ["Sr", 0.5627, 0.6125, 0.8056], ["Sr", 0.3621, 0.545, 0.8835], ["O", 0.848, 0.6837, 0.9649], ["Sr", 0.3159, 0.0658, 0.7595], ["O", 0.0908, 0.3654, 0.7308], ["O", 0.5644, 0.1563, 0.7467], ["O", 0.9088, 0.3966, 0.8537], ["O", 0.9752, 0.5146, 0.5961], ["Sr", 0.068, 0.1306, 0.7323], ["O", 0.5499, 0.8197, 0.7887], ["O", 0.3455, 0.6838, 0.9672], ["Nb", 0.7486, 0.9927, 0.6872], ["O", 0.6991, 0.1342, 0.6928], ["Sr", 0.6566, 0.5655, 0.9343], ["O", 0.009, 0.0167, 0.9654], ["O", 0.1475, 0.0373, 0.6358], ["Sr", 0.4843, 0.1571, 0.9337], ["Sr", 0.8114, 0.9742, 0.7877], ["O", 0.6158, 0.8117, 0.7011], ["O", 0.6203, 0.0195, 0.9199], ["O", 0.715, 0.8305, 0.5957], ["Sr", 0.8252, 0.2552, 0.7366], ["O", 0.0655, 0.6022, 0.8154], ["Nb", 0.1684, 0.6406, 0.9398], ["O", 0.5375, 0.7359, 0.9132], ["O", 0.302, 0.5091, 0.6519], ["O", 0.9541, 0.0696, 0.6847], ["O", 0.6486, 0.8356, 0.9658], ["O", 0.4555, 0.1252, 0.865], ["Sr", 0.325, 0.7782, 0.8079], ["O", 0.2677, 0.1075, 0.7134], ["Sr", 0.0924, 0.6039, 0.7374], ["Sr", 0.0054, 0.7856, 0.7951], ["O", 0.9005, 0.7597, 0.8445], ["O", 0.2288, 0.9359, 0.8264], ["O", 0.4738, 0.9986, 0.598], ["O", 0.7203, 0.3736, 0.8134], ["O", 0.3336, 0.6677, 0.5966], ["Sr", 0.752, 0.7253, 0.7299], ["O", 0.0718, 0.0363, 0.7782], ["O", 0.3262, 0.1545, 0.5936], ["O", 0.1598, 0.841, 0.5955], ["O", 0.6679, 0.3342, 0.9652], ["Sr", 0.0498, 0.8655, 0.9329], ["O", 0.167, 0.8021, 0.9664], ["O", 0.2099, 0.2009, 0.8492], ["O", 0.7299, 0.409, 0.6585], ["Nb", 0.505, 0.8444, 0.9402], ["Sr", 0.1899, 0.2636, 0.8004], ["Sr", 0.6694, 0.1796, 0.6299], ["O", 0.9055, 0.4476, 0.7717], ["Sr", 0.518, 0.9264, 0.8746], ["O", 0.02, 0.2044, 0.9086], ["Sr", 0.6593, 0.3771, 0.861], ["Sr", 0.6481, 0.4004, 0.7674], ["O", 0.3297, 0.7049, 0.8568], ["Sr", 0.1201, 0.3672, 0.6834], ["Nb", 0.2614, 0.0563, 0.8561]]}, "definitions": "The barrier for holes is the channel's valence edge less the insulator's, and that for electrons is the insulator's conduction edge less the channel's. By our own rule, the glass's valence edge passes over one filled level for every 20 anions, which in oxides usually puts it 0.2 to 0.7 eV under the highest, and with nitrogen can put it further. Its conduction edge passes over up to as many empty levels that are spread over fewer than ten atoms.", "run_times": ["r²SCAN and HSE06 on the channel's crystal (8 atoms): 8 s on 16 vCPUs (Intel Xeon).", "melt, quench and vibrations of the glass with PET-MAD, 6 runs (92 atoms): 644 to 1,434 s each on 4 vCPUs (AMD EPYC, Intel Xeon).", "r²SCAN relaxation of the glass in the DFT code, 6 runs (92 atoms): 172 to 766 s each on 16 vCPUs (AMD EPYC, Intel Xeon).", "levels of the glass in the DFT code, once with HSE06 and twice with dielectric-dependent PBE0, 6 runs (92 atoms): 350 to 508 s each on 16 vCPUs (AMD EPYC, Intel Xeon).", "melt and quench of the insulator on the channel with PET-MAD, 10 runs (272 atoms): 1,213 to 1,842 s each on 16 vCPUs (AMD EPYC).", "r²SCAN relaxation of the stack in the DFT code, 10 runs (368 atoms): 256 to 598 s each on 16 vCPUs (AMD EPYC, Intel Xeon)."]}